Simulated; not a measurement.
{"material": "amorphous Si₉₄Al₆ oxynitride with 76% N", "family": "silicate glasses and oxynitrides", "design": {"base": "Si", "second": "Al", "second_percent": 6, "third": null, "third_percent": 0, "fourth": null, "fourth_percent": 0, "nitrogen": 76}, "nominal_atomic_percent": {"Al": 2.47, "N": 44.69, "O": 14.11, "Si": 38.72}, "method": "One cell of this glass, which learned potentials quenched from the melt and DFT then relaxed. One cell's values scatter about the glass's. Springs kept the hot anions from pairing. So fast a quench leaves more disorder than a real glass has, and the composition may really crystallise or unmix. VASP then calculated the cells in r²SCAN+rVV10 at one k-point, without spin. A cell counts as relaxed if no force is over 0.15 eV/Å. A learned potential proposes how the ions follow a strain or a field, and directions in which it slides are pinned. That can leave one cell's modulus a fifth too high. The moduli are Voigt's averages, an upper bound. Neighbours are counted within 1.32 times the cation's usual distance to its three nearest anions, and their means are over the cations. The mean bond length averages each kind of bond's median. The formation energy is from the elements' crystals and molecules, whose runs had their own cutoff and k-meshes, with no correction. The electrons' responses are plain r²SCAN's. The spectrum is of independent electrons on a finer mesh, with the empty bands raised by HSE06's shift. Tauc's line is fitted where α is 30,000 to 200,000 per cm, and no gap is given where it ends well below the cells' lowest transitions. The index is at 633 nm, from ε∞ in a finite field, with that spectrum's dispersion.", "check_against_measurements": {"summary": "Against measurements on dense films and bulk glasses of oxides and oxynitrides, this method's mean error, and its root-mean-square error in a change, were: density 1% low and 5% (45 cases); Young's modulus 18% low and 21% (29 cases); index 1% high and 3% (34 cases); dielectric constant κ 3% low and 37% (76 cases); Tauc gap 13% low and 23% (31 cases, and 1 with no value). Over amorphous materials of all sorts, they were 1% high and 2% for 50 bond lengths, and 1% high and 13% for 53 coordination numbers. No formation energy or thermal conductivity was compared.", "properties": {"density": {"bar": "met", "least_change_taken_as_resolved": "12%"}, "Young's modulus": {"bar": "missed, with an error in a change of 21% (23% among films), against a bar of 11% and 64% for predicting no change", "least_change_taken_as_resolved": "26%"}, "refractive index": {"bar": "missed, with an error in a change of 4.1% among films, against a bar of 3.5% and 19% for predicting no change", "least_change_taken_as_resolved": "7%"}, "dielectric constant κ": {"bar": "missed, with an error in a change of 37% (45% among films), against a bar of 15% and 90% for predicting no change", "least_change_taken_as_resolved": "45%"}, "Tauc gap": {"bar": "missed, with an error in a change of 23%, against a bar of 9% and 39% for predicting no change", "least_change_taken_as_resolved": "26%"}, "mean bond length": {"bar": "missed, with an error in a change of 2.7% among films, against a bar of 2% and 22% for predicting no change", "least_change_taken_as_resolved": "4%"}, "mean coordination number": {"bar": "missed, with an error in a change of 13% (15% among films), against a bar of 10% and 69% for predicting no change", "least_change_taken_as_resolved": "17%"}}}, "atoms_in_the_cell": {"Al": 2, "N": 46, "O": 14, "Si": 40}, "density_g_per_cm3": 2.912, "youngs_modulus_gpa": 217.461, "mean_coordination": 4.071, "mean_bond_length_angstrom": 1.728, "formation_energy_ev_per_atom": -1.43, "static_dielectric_constant": 7.539, "refractive_index": 1.914, "tauc_gap_ev": 4.913, "bulk_modulus_gpa": 141.914, "shear_modulus_gpa": 87.361, "electronic_dielectric_constant": 3.572, "hse06_gap_between_levels_at_gamma_ev": 4.167, "failures": [], "structure_from_the_learned_potential": {"cubic_cell_side_angstrom": 10.544, "positions_angstrom": {"Al": [[4.396, 5.565, 7.798], [9.201, 5.079, 6.725]], "N": [[2.09, 8.882, 6.5], [4.912, 4.382, 6.118], [2.697, 6.166, 7.718], [10.338, 3.765, 1.613], [7.218, 0.669, 3.191], [6.032, 1.73, 7.289], [1.661, 0.836, 7.66], [4.687, 8.652, 10.395], [4.606, 4.666, 3.128], [1.911, 9.029, 3.161], [8.49, 2.298, 8.672], [0.294, 7.036, 7.99], [4.523, 5.482, 0.341], [6.971, 4.365, 10.038], [9.413, 2.158, 3.723], [3.732, 0.768, 2.302], [10.367, 10.12, 4.836], [0.495, 2.349, 9.955], [10.423, 8.412, 1.322], [9.412, 10.385, 9.606], [4.647, 3.015, 0.798], [6.176, 0.558, 0.625], [9.0, 5.257, 8.502], [7.497, 8.967, 4.936], [8.931, 7.961, 9.556], [0.753, 5.246, 9.715], [4.654, 3.918, 8.608], [6.716, 5.796, 4.6], [8.775, 6.63, 5.916], [3.218, 2.673, 4.435], [0.631, 7.407, 5.218], [0.819, 1.145, 2.608], [9.184, 9.126, 7.038], [2.176, 4.24, 1.513], [3.708, 1.868, 6.722], [5.126, 0.248, 4.85], [0.654, 6.418, 2.481], [8.164, 1.066, 5.803], [9.146, 6.001, 0.6], [6.793, 3.27, 4.35], [7.695, 3.824, 6.874], [8.867, 1.538, 1.017], [8.307, 7.297, 2.933], [6.631, 6.997, 0.745], [2.33, 8.848, 8.941], [2.373, 0.34, 4.773]], "O": [[7.23, 4.646, 2.029], [2.138, 10.089, 0.701], [6.848, 9.704, 8.839], [2.515, 7.587, 0.866], [0.52, 4.58, 4.132], [4.309, 10.026, 7.504], [0.475, 4.953, 6.532], [2.715, 5.436, 4.956], [5.978, 8.842, 2.804], [0.731, 2.203, 5.521], [5.425, 6.661, 8.692], [4.221, 0.604, 9.922], [8.024, 9.412, 1.23], [1.854, 3.568, 8.001]], "Si": [[5.262, 4.086, 10.138], [9.442, 9.082, 0.184], [9.423, 1.509, 9.916], [7.544, 5.506, 0.681], [1.91, 7.682, 7.758], [7.129, 8.082, 1.934], [1.403, 2.146, 8.557], [8.822, 9.974, 5.604], [1.331, 5.203, 8.085], [4.622, 1.317, 0.881], [5.223, 6.984, 10.285], [7.69, 2.007, 7.143], [1.389, 7.889, 2.004], [6.381, 9.92, 4.012], [2.103, 0.031, 2.272], [9.666, 6.933, 1.924], [1.419, 9.179, 4.888], [0.868, 4.73, 2.557], [4.904, 0.644, 6.531], [5.568, 10.069, 9.878], [10.022, 2.177, 2.143], [8.469, 9.275, 8.575], [6.597, 4.407, 5.645], [2.28, 1.76, 5.776], [1.114, 5.753, 5.13], [4.802, 2.971, 7.28], [7.986, 3.994, 8.739], [9.824, 6.379, 9.488], [3.796, 4.246, 4.618], [3.872, 4.419, 1.555], [0.23, 1.177, 4.289], [0.861, 3.924, 0.265], [6.322, 4.636, 3.325], [3.779, 1.069, 3.985], [7.81, 7.177, 4.63], [2.961, 8.87, 10.491], [7.847, 1.9, 4.24], [7.573, 0.534, 1.537], [2.631, 9.984, 7.693], [10.02, 7.63, 6.557]]}}, "structure_relaxed_by_dft": {"cubic_cell_side_angstrom": 10.526, "positions_angstrom": {"Al": [[4.403, 5.562, 7.775], [9.172, 5.075, 6.722]], "N": [[2.082, 8.868, 6.485], [4.885, 4.378, 6.117], [2.702, 6.146, 7.672], [10.307, 3.765, 1.599], [7.199, 0.661, 3.184], [6.031, 1.728, 7.29], [1.668, 0.839, 7.615], [4.689, 8.646, 10.382], [4.603, 4.667, 3.123], [1.917, 9.019, 3.153], [8.492, 2.298, 8.657], [0.308, 7.011, 7.98], [4.512, 5.477, 0.341], [6.961, 4.357, 10.027], [9.391, 2.152, 3.709], [3.729, 0.763, 2.297], [10.346, 10.107, 4.818], [0.504, 2.337, 9.938], [10.407, 8.402, 1.335], [9.408, 10.365, 9.591], [4.631, 3.014, 0.805], [6.166, 0.568, 0.605], [8.983, 5.251, 8.496], [7.48, 8.954, 4.933], [8.928, 7.942, 9.543], [0.768, 5.226, 9.692], [4.646, 3.919, 8.601], [6.702, 5.785, 4.6], [8.757, 6.624, 5.921], [3.205, 2.665, 4.441], [0.63, 7.4, 5.207], [0.819, 1.154, 2.595], [9.177, 9.109, 7.022], [2.168, 4.23, 1.527], [3.711, 1.86, 6.714], [5.119, 0.247, 4.85], [0.666, 6.407, 2.491], [8.152, 1.066, 5.793], [9.148, 5.994, 0.607], [6.773, 3.262, 4.348], [7.67, 3.826, 6.866], [8.846, 1.539, 1.011], [8.289, 7.277, 2.942], [6.623, 6.982, 0.747], [2.341, 8.825, 8.923], [2.359, 0.333, 4.767]], "O": [[7.235, 4.638, 2.032], [2.129, 10.079, 0.688], [6.844, 9.706, 8.804], [2.518, 7.574, 0.863], [0.473, 4.563, 4.126], [4.316, 9.997, 7.495], [0.459, 4.948, 6.515], [2.687, 5.421, 4.902], [5.955, 8.821, 2.804], [0.718, 2.197, 5.52], [5.424, 6.657, 8.675], [4.198, 0.604, 9.899], [8.005, 9.395, 1.233], [1.855, 3.556, 7.962]], "Si": [[5.254, 4.082, 10.128], [9.433, 9.066, 0.189], [9.416, 1.502, 9.902], [7.545, 5.498, 0.682], [1.92, 7.662, 7.737], [7.11, 8.063, 1.941], [1.404, 2.137, 8.536], [8.81, 9.961, 5.589], [1.332, 5.197, 8.056], [4.608, 1.318, 0.875], [5.219, 6.976, 10.272], [7.683, 2.006, 7.135], [1.393, 7.877, 2.002], [6.361, 9.902, 4.009], [2.097, 0.035, 2.262], [9.654, 6.92, 1.939], [1.415, 9.171, 4.875], [0.851, 4.716, 2.558], [4.909, 0.643, 6.53], [5.561, 10.059, 9.848], [10.001, 2.179, 2.133], [8.465, 9.251, 8.559], [6.568, 4.398, 5.641], [2.262, 1.731, 5.805], [1.092, 5.745, 5.104], [4.79, 2.963, 7.283], [7.976, 3.99, 8.73], [9.821, 6.362, 9.477], [3.781, 4.237, 4.601], [3.86, 4.423, 1.559], [0.229, 1.18, 4.276], [0.867, 3.916, 0.265], [6.316, 4.628, 3.318], [3.767, 1.071, 3.984], [7.789, 7.168, 4.643], [2.964, 8.861, 10.474], [7.828, 1.894, 4.234], [7.555, 0.537, 1.53], [2.634, 9.96, 7.678], [10.015, 7.621, 6.547]]}}, "run_times": ["melt and quench on the learned potential PET-MAD-S 1.6 (with VASP's single points, to correct its pressure), 6 runs (97 to 102 atoms): 5,215 to 6,561 s each on 4 vCPUs (AMD EPYC).", "r²SCAN+rVV10 relaxation in VASP, 6 runs (97 to 102 atoms): 167 to 459 s each on 16 vCPUs (AMD EPYC, Intel Xeon).", "r²SCAN response to a field in VASP, 4 runs (97 to 102 atoms): 626 to 934 s each on 16 vCPUs (AMD EPYC).", "r²SCAN+rVV10 force constants in VASP, 4 runs (97 to 102 atoms): 325 to 618 s each on 16 vCPUs (AMD EPYC, Intel Xeon).", "r²SCAN+rVV10 elastic constants in VASP, 6 runs (97 to 102 atoms): 709 to 820 s each on 16 vCPUs (AMD EPYC, Intel Xeon).", "HSE06 levels in VASP, 4 runs (97 to 102 atoms): 79 to 113 s each on 16 vCPUs (AMD EPYC).", "r²SCAN optical spectrum in VASP, 4 runs (97 to 102 atoms): 304 to 622 s each on 16 vCPUs (AMD EPYC, Intel Xeon)."]}